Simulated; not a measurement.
{"reaction": "ZnCl(OSiH3) → ZnCl + OSiH3", "what": "Loss of OSiH3 from chloro(siloxo)zinc as a radical, in the gas", "ligands": {"OSiH3": "siloxo"}, "about": "Each species is calculated as one uncharged molecule in vacuum, in its lowest form found, whatever its form in a real solid, liquid or vapour. Molecules are chosen to fill series, and some have never been made.", "series": ["Loss of X from ZnClX as a radical, in the gas"], "method": {"program": "The DFT code, in Gaussian basis sets, with all electrons and scalar relativity (X2C).", "structures": "Shapes, conformers and spins were searched with the learned potential OrbMol-v2. The lowest few of each spin were then relaxed in PBE0-D3(BJ), which also gave the harmonic vibrations. That used x2c-TZVPPall on C and H, and the energies' basis on other atoms.", "energies": "Single points on those structures, each with a search for lower electronic states, in x2c-TZVPPall (quadruple zeta from K on) with added diffuse functions, and with no counterpoise correction. Open shells are unrestricted, and so is a singlet where that lowers it. Each species has the spin that is lowest in ωB97M-V, which is the main method. ωB97M(2) is a double hybrid.", "CCSD(T)": "On restricted Hartree–Fock orbitals, in x2c-TZVPPall, plus MP2's change on going to x2c-QZVPPall with added diffuse functions. Hf to Hg instead have cc-pwCVTZ-PP and cc-pwCVQZ-PP, with core potentials. The valence is correlated, with any shells just under it, and the rest is frozen. It isn't extrapolated to a complete basis.", "thermal_terms": "An ideal gas at 1 bar, of rigid rotors with PBE0-D3(BJ)'s unscaled harmonic vibrations. The entropy of modes under about 100 cm⁻¹ is damped by Grimme's formula. Only one conformer counts, so entropies and free energies of floppy molecules are rough. All the methods share these terms, and the spin–orbit shift.", "charges_and_bond_orders": "Intrinsic charges and spin populations come from the DFT code's own form of intrinsic atomic orbitals, and bond orders are Wiberg–Mayer indices in similar orbitals.", "spin_orbit_coupling": "Only degenerate radicals' first-order lowering is counted, from their PBE0 orbitals, or for a free atom from the DFT code's built-in PBE atom."}, "check_against_measurements": "This reaction counts as unchecked, as the check had too few cases like it. On 36 measured main-group bond enthalpies (nearly all to H, halogens or alkyls, and none of them to Ga or In), ωB97M-V is off by a mean of 10 kJ/mol (3.1%), and passes the marks that were set beforehand.", "check_of_the_search": "Of 139 random reactions that were searched again, with 2.5 times the effort and other random starts, 0 of 263 species and 2 of 32 saddles came out over 4 kJ/mol lower. The largest fall in a barrier was 41 kJ/mol (13%). The reaction enthalpies moved by a mean of 0.1 kJ/mol (0.04%). That leaves out 1 whose repeat hadn't ended.", "products_less_reactants": {"enthalpy_at_298_K_kJ_per_mol": {"ωB97M-V": 422.3, "PBE0-D3(BJ)": 404.8, "r²SCAN-D4": 404.9, "ωB97M(2)": 432.5, "CCSD(T)": 446.9}, "agreement": "The 5 values agree on its sign. They span 42 kJ/mol, or 10% of ωB97M-V's.", "its_parts_kJ_per_mol": {"ωB97M-V electronic energy": 431.5, "spin–orbit shift": -0.7, "PBE0-D3(BJ) zero-point energy": -10.0, "heating to 298 K": 1.5}, "PBE0-D3(BJ)_entropy_at_298_K_J_per_mol_K": 148, "ωB97M-V_Gibbs_energy_at_1_bar_kJ_per_mol": {"298 K": 378, "500 K": 346, "700 K": 314}, "D3(BJ)_dispersion's_part_of_PBE0's_value_kJ_per_mol": 4.7}, "the_broken_bond_in_PBE0-D3(BJ)": {"ligand": "OSiH3", "distances_Å": {"Zn–O": 1.743}, "bond_order": 0.42, "relaxed_force_constant_N_per_m": 381, "ligand's_intrinsic_charge_e": -0.74, "ligand's_Bader_charge_e": -0.65, "electronic_energy_to_part_the_unrelaxed_fragments_kJ_per_mol": 422, "their_relaxation_afterwards_kJ_per_mol": {"the rest": -4, "the ligand": -5}}, "ceilings_on_the_rate": {"method": "A rough ceiling, as no path was searched: the equilibrium constant, times the rate at which the two products would rejoin if every collision of hard spheres 5 Å across did so, and at most kT/h. A barrier to rejoining, a change of spin or the need to line up makes the real rate lower, perhaps by powers of ten. It's the forward rate alone, in the high-pressure limit, so a small molecule at a reactor's pressure can be far slower, and a surface far faster. The rates aren't checked against measurements, and an error of 10 kJ/mol changes one 8-fold at 300 °C. The methods share their entropies, whose error can be tenfold too, and isn't in the spread.", "200 °C": {"log10_of_the_rate_per_s": {"ωB97M-V": -28.8, "PBE0-D3(BJ)": -26.9, "r²SCAN-D4": -26.9, "ωB97M(2)": -30.0, "CCSD(T)": -31.6}, "spread_across_methods_in_powers_of_ten": 4.6, "in_ωB97M-V": {"set_by": "the products' parting", "ΔH_kJ_per_mol": 422, "log10_of_the_prefactor_of_exp(−ΔH/RT)_per_s": 17.7}}, "300 °C": {"log10_of_the_rate_per_s": {"ωB97M-V": -20.7, "PBE0-D3(BJ)": -19.1, "r²SCAN-D4": -19.1, "ωB97M(2)": -21.6, "CCSD(T)": -22.9}, "spread_across_methods_in_powers_of_ten": 3.8, "in_ωB97M-V": {"set_by": "the products' parting", "ΔH_kJ_per_mol": 421, "log10_of_the_prefactor_of_exp(−ΔH/RT)_per_s": 17.7}}, "400 °C": {"log10_of_the_rate_per_s": {"ωB97M-V": -14.9, "PBE0-D3(BJ)": -13.6, "r²SCAN-D4": -13.6, "ωB97M(2)": -15.7, "CCSD(T)": -16.8}, "spread_across_methods_in_powers_of_ten": 3.3, "in_ωB97M-V": {"set_by": "the products' parting", "ΔH_kJ_per_mol": 420, "log10_of_the_prefactor_of_exp(−ΔH/RT)_per_s": 17.7}}}, "species": [{"species": "ZnCl(OSiH3)", "name": "chloro(siloxo)zinc", "formula": "H3ClOSiZn", "spin": "singlet", "starts_relaxed": {"by the learned potential": 32, "by DFT, until clearly higher": 4}, "in_PBE0-D3(BJ)": {"bonds_to_the_centre": [{"ligand": "Cl", "count": 1, "distances_Å": {"Zn–Cl": 2.059}, "bond_order": 0.54, "relaxed_force_constant_N_per_m": 277, "ligand's_intrinsic_charge_e": -0.66}, {"ligand": "OSiH3", "count": 1, "distances_Å": {"Zn–O": 1.743}, "bond_order": 0.42, "relaxed_force_constant_N_per_m": 381, "ligand's_intrinsic_charge_e": -0.74}], "angles_degrees": {"Cl–Zn–O": [177]}, "centre's_charge_e": {"intrinsic": 1.4, "Bader": 1.2}, "dipole_moment_D": 0.23, "highest_filled_level_eV": -8.56, "orbital_gap_eV": 6.95, "zero_point_energy_kJ_per_mol": 79.6, "entropy_at_298_K_J_per_mol_K": 348, "strongest_harmonic_infrared_bands_[cm⁻¹,km/mol]": [[955, 136], [986, 345], [1047, 379], [2190, 277], [2221, 132]], "atoms_Å": "Zn 0.000 0.000 0.000; Cl 1.233 -1.413 -0.851; Si -1.791 1.669 2.026; O -1.046 1.235 0.645; H -0.806 1.930 3.113; H -2.718 0.603 2.500; H -2.571 2.908 1.779"}}, {"species": "ZnCl", "name": "zinc monochloride", "formula": "ClZn", "spin": "doublet", "⟨S²⟩_in_ωB97M-V": 0.753, "starts_relaxed": {"by the learned potential": 8, "by DFT, until clearly higher": 1}, "in_PBE0-D3(BJ)": {"bonds_to_the_centre": [{"ligand": "Cl", "count": 1, "distances_Å": {"Zn–Cl": 2.141}, "bond_order": 0.5, "relaxed_force_constant_N_per_m": 191, "ligand's_intrinsic_charge_e": -0.76}], "centre's_charge_e": {"intrinsic": 0.76, "Bader": 0.58}, "centre's_intrinsic_spin_population": 0.76, "dipole_moment_D": 2.68, "highest_filled_level_eV": -6.67, "orbital_gap_eV": 3.07, "zero_point_energy_kJ_per_mol": 2.2, "entropy_at_298_K_J_per_mol_K": 244, "strongest_harmonic_infrared_bands_[cm⁻¹,km/mol]": [[376, 42]], "atoms_Å": "Zn 0.000 0.000 0.000; Cl 0.016 0.738 2.009"}}, {"species": "OSiH3", "name": "siloxyl radical", "formula": "H3OSi", "smiles": "[O][SiH3]", "spin": "doublet", "⟨S²⟩_in_ωB97M-V": 0.754}], "run_times": ["search over shapes, conformers and spins, with the learned potential OrbMol-v2, 3 runs (2 to 7 atoms): 13 to 23 s each on 4 vCPUs (AMD EPYC).", "PBE0-D3(BJ) relaxations and vibrations, in the DFT code, 3 runs (2 to 7 atoms): 14 to 343 s each on 4 vCPUs (AMD EPYC).", "single points in four functionals, with PBE0's charges and bond orders, in the DFT code, 3 runs (2 to 7 atoms): 10 to 73 s each on 4 vCPUs (AMD EPYC).", "CCSD(T) in a triple-zeta basis, and MP2 in a quadruple-zeta one, in the DFT code (7 atoms): 43 s on 8 vCPUs (AMD EPYC).", "CCSD(T) in a triple-zeta basis, and MP2 in a quadruple-zeta one, in the DFT code, 2 runs (2 to 5 atoms): 9 to 19 s each on 4 vCPUs (AMD EPYC).", "PBE0-D3(BJ) single points of the two unrelaxed fragments, in the DFT code (5 atoms): 7 s on 4 vCPUs (AMD EPYC)."]}